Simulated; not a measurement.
{"material": "amorphous SiO₂/largely crystalline HfO₂ with an oxide layer of 75% Ga and 25% Pr", "family": "dipole layers between amorphous silica and largely crystalline hafnia", "design": {"dopant": "Ga", "codopant": "Pr", "share": 25}, "added_cations_1e14_per_cm2": {"Ga": 5.44, "Pr": 1.81}, "method": "Learned potentials made this structure. NEP89 quenched the two films, and PET-MAD relaxed them, and then, with every mass set to 25 u, melted the middle of the stack at 5000 K, held it at 3200 K for 4.5 ps, cooled it to 1400 K in 9 ps and then to 100 K, and relaxed it. r²SCAN in our DFT code at 500 eV (PAW, Γ point, dipole correction) then relaxed it for up to 12 steps, towards 0.12 eV/Å. Atoms tagged 0 stayed where the potentials put them, and those tagged 2 moved as one body. The undoped stacks' and crystalline oxides' values were calculated beforehand in our DFT code, with the same PAW files. A threshold shift is the vacuum step of a blank, which is the same stack with a layer of HfO₂, less this stack's. The learned potential is poor for open 4f shells, so it melted La in place of Pr, and only the DFT relaxation tells the two apart. There Pr is trivalent, with its 4f electrons held in the core, so their levels are left out of the gap.", "check_against_measurements": "This method missed its check: for six elements, differences between mean shifts were 0.32 V off, where 0.25 was allowed and predicting no change gives 0.44. That supports a large change's direction, and not its size. The other quantities are unchecked. No measured shift was compared for Ga. No measured shift was compared for Pr.", "limits": "There is no silicon channel, gate metal or fixed charge, and the layer was put at the interface by hand. The potentials have no explicit long-range electrostatics. PET-MAD's energies favour large dipoles more than r²SCAN's do, so it probably exaggerates differences between layers. The slab's free faces can set its gap. The melt's height is fixed by an assumed volume for each oxide, which the added thickness mostly repeats.", "note": "This is one small glass. Its step scatters from glass to glass by 0.6 to 1.2 V, depending on the layer, so only the mean of many is a prediction. A state's shares are as our DFT code divides it among the atoms, and another division would give other shares.", "caution": "Some of these results are doubtful; see the notes after them.", "zero_of_the_shifts": "The blank only adds HfO₂ to HfO₂, which should shift nothing, yet its vacuum step lies 0.26 ± 0.05 V from that of the stack with no layer, for an unknown cause. So the zero of these shifts is unsure by about that much, and those from the blank were mostly more negative than the measured ones. This layer's mean shift is negative from the blank and positive from the stack with no layer, so the calculation doesn't show which way it moves a threshold.", "threshold_shift_of_all_cells_V": {"mean": -0.034, "standard_error": 0.068, "cells": 127, "mean_from_the_stack_with_no_layer": 0.227}, "r2SCAN": {"vacuum_step_hafnia_less_silica_eV": -1.792, "slab_gap_eV": 3.697, "highest_filled_state_shares": {"Si": 0.0, "O": 0.95, "Hf": 0.0, "Pr": 0.0, "Ga": 0.04}, "lowest_empty_state_shares": {"Si": 0.01, "O": 0.49, "Hf": 0.28, "Pr": 0.04, "Ga": 0.17}, "threshold_shift_V": 0.009, "largest_force_left_eV_per_angstrom": 0.068, "dopants": {"Ga": {"effective_coordination_number": 4.08, "oxygen_bond_angstrom": 1.864, "share_of_its_oxygens_on_Si": 0.42, "share_of_its_oxygens_on_Hf": 0.42}, "Pr": {"effective_coordination_number": 5.48, "oxygen_bond_angstrom": 2.44, "share_of_its_oxygens_on_Si": 0.27, "share_of_its_oxygens_on_Hf": 0.55}}, "Si_O_Si_bridges": 42, "oxygens_on_one_Si": 12, "O_O_bonds": 0}, "structure_from_the_learned_potentials": {"cell_angstrom": [10.5, 10.5, 29.0], "elements": "Si Si Si O O Si O Si O O O O O Si O Si O Si O O O Si O O Si O O O O O Si Si Si O Si Si O Si O O O O Si O Si O O O O O Si Si O O O Si Si O O O Si O O Si O O O O O O O O O O Hf O Hf Hf Hf O O Hf O O O O O O Hf Hf O Hf Hf O O Hf Hf O O Hf Hf Hf O O O Hf O Hf O Hf Hf O O O O O Hf O O Hf O O O O O O O O O O Hf O O O O O Hf O O Hf O O O Hf O O O O O Pr Ga Ga O O O Ga Pr O Ga O O O Ga Ga", "tags": "01111111100001010101110111110010001100111110011111000000000100001001011121112222112112211221212212122121211122121112112211112121121122212122222111111111111111111111", "positions_angstrom": [[6.223, 4.49, 6.67], [6.023, 4.598, 9.74], [9.14, 2.104, 10.822], [0.733, 0.339, 13.747], [10.192, 1.004, 11.353], [1.059, 5.669, 10.729], [1.002, 5.033, 9.253], [10.238, 10.34, 12.51], [8.77, 10.107, 13.13], [4.187, 0.811, 6.019], [7.568, 8.087, 6.121], [6.368, 3.982, 8.198], [7.666, 4.291, 5.922], [8.309, 5.898, 11.327], [9.73, 7.758, 7.602], [4.162, 9.768, 11.365], [4.166, 2.169, 8.214], [9.3, 8.13, 16.131], [9.373, 4.705, 7.856], [9.908, 3.387, 10.286], [6.009, 6.363, 14.593], [4.528, 5.689, 14.529], [4.89, 8.663, 6.474], [1.529, 4.879, 16.011], [7.57, 5.926, 14.493], [7.519, 7.263, 10.889], [7.009, 10.367, 10.965], [4.102, 10.188, 12.943], [3.679, 10.112, 8.313], [10.27, 10.38, 7.33], [7.476, 0.166, 9.454], [9.988, 9.17, 8.344], [6.169, 7.696, 6.93], [6.127, 0.39, 8.495], [6.099, 7.505, 10.088], [3.691, 4.133, 11.819], [9.416, 6.224, 5.573], [9.2, 7.764, 6.067], [7.489, 4.721, 10.505], [2.243, 4.828, 11.487], [4.346, 5.011, 13.063], [9.945, 5.881, 11.183], [1.356, 8.698, 10.525], [8.571, 9.499, 9.021], [10.389, 3.931, 8.869], [5.101, 8.506, 10.904], [8.294, 1.582, 9.536], [4.861, 3.855, 10.648], [1.672, 7.14, 10.654], [1.012, 8.244, 19.303], [9.216, 4.729, 6.226], [3.746, 9.859, 6.693], [6.428, 7.874, 8.554], [5.076, 3.48, 6.064], [2.205, 9.547, 6.152], [0.645, 10.102, 5.996], [0.906, 2.618, 6.327], [0.977, 9.071, 8.964], [0.717, 1.18, 5.525], [5.366, 6.085, 9.837], [3.995, 2.358, 6.593], [5.842, 6.102, 6.632], [2.51, 2.918, 6.201], [4.596, 0.791, 8.976], [4.498, 0.68, 10.574], [0.59, 2.769, 7.947], [10.373, 3.712, 5.65], [2.666, 9.485, 10.916], [10.183, 8.895, 5.301], [8.044, 5.67, 12.932], [8.52, 7.006, 15.235], [8.731, 1.845, 14.873], [9.772, 4.452, 21.876], [7.975, 3.044, 19.836], [7.966, 4.368, 18.342], [4.525, 5.734, 19.972], [1.023, 0.317, 22.169], [6.272, 8.225, 23.266], [2.768, 2.979, 23.269], [6.272, 9.699, 21.877], [4.508, 3.085, 19.69], [9.698, 1.747, 19.55], [6.272, 1.727, 21.684], [1.083, 0.616, 20.125], [8.024, 0.514, 20.028], [4.52, 1.682, 23.642], [1.022, 1.687, 23.642], [4.406, 8.26, 19.678], [6.249, 1.878, 19.56], [9.772, 2.981, 23.269], [2.773, 9.702, 21.883], [9.81, 6.87, 19.515], [6.269, 2.977, 23.268], [4.762, 10.253, 16.22], [1.022, 6.935, 23.642], [9.775, 8.23, 23.271], [2.102, 6.841, 16.272], [2.772, 1.729, 21.683], [6.466, 0.464, 18.1], [4.522, 0.315, 22.168], [4.52, 5.564, 22.162], [8.063, 9.542, 18.376], [6.275, 6.975, 21.68], [9.909, 0.109, 18.285], [8.018, 1.682, 23.64], [4.608, 9.678, 18.14], [9.84, 5.291, 18.058], [2.788, 1.913, 19.468], [8.023, 6.932, 23.635], [1.021, 5.568, 22.166], [6.266, 7.129, 19.547], [1.018, 4.129, 23.695], [3.642, 1.877, 14.956], [0.95, 2.954, 19.322], [8.436, 9.522, 16.228], [4.52, 4.123, 23.69], [0.624, 3.756, 17.502], [9.234, 7.81, 17.752], [9.778, 1.731, 21.685], [2.773, 8.228, 23.269], [9.33, 2.808, 17.719], [4.333, 4.584, 15.761], [8.076, 8.218, 19.891], [2.59, 0.377, 18.035], [8.02, 4.125, 23.691], [6.28, 3.126, 17.812], [9.774, 9.702, 21.882], [8.05, 5.708, 19.962], [6.154, 1.388, 13.621], [6.271, 4.449, 21.877], [2.748, 7.089, 19.562], [1.147, 2.255, 16.04], [4.523, 6.93, 23.635], [2.771, 6.979, 21.682], [9.783, 6.981, 21.683], [6.285, 8.469, 18.034], [8.021, 5.564, 22.164], [2.95, 8.429, 17.315], [2.769, 4.451, 21.88], [8.022, 0.314, 22.169], [4.524, 9.372, 23.694], [8.021, 9.374, 23.694], [1.024, 9.377, 23.699], [4.572, 4.526, 18.221], [7.746, 4.409, 15.065], [3.353, 2.663, 12.343], [3.4, 6.857, 14.809], [6.318, 5.667, 18.067], [0.437, 8.018, 15.822], [2.707, 10.272, 15.421], [2.841, 3.337, 15.764], [0.094, 1.931, 14.548], [4.51, 0.551, 19.863], [1.053, 5.879, 20.08], [8.133, 2.423, 12.094], [1.092, 9.935, 18.674], [6.774, 1.303, 15.892], [2.946, 3.201, 17.699], [4.36, 1.522, 13.254], [2.968, 5.909, 17.939], [10.427, 3.446, 13.544], [0.256, 9.044, 11.68], [8.64, 3.4, 13.757], [7.417, 0.657, 12.536]]}, "structure_after_r2SCAN": {"cell_angstrom": [10.5, 10.5, 29.0], "elements": "Si Si Si O O Si O Si O O O O O Si O Si O Si O O O Si O O Si O O O O O Si Si Si O Si Si O Si O O O O Si O Si O O O O O Si Si O O O Si Si O O O Si O O Si O O O O O O O O O O Hf O Hf Hf Hf O O Hf O O O O O O Hf Hf O Hf Hf O O Hf Hf O O Hf Hf Hf O O O Hf O Hf O Hf Hf O O O O O Hf O O Hf O O O O O O O O O O Hf O O O O O Hf O O Hf O O O Hf O O O O O Pr Ga Ga O O O Ga Pr O Ga O O O Ga Ga", "tags": "01111111100001010101110111110010001100111110011111000000000100001001011121112222112112211221212212122121211122121112112211112121121122212122222111111111111111111111", "positions_angstrom": [[6.223, 4.49, 6.67], [6.057, 4.527, 9.727], [9.207, 2.018, 10.771], [0.82, 0.07, 13.599], [10.208, 0.848, 11.267], [1.134, 5.589, 10.704], [1.043, 4.992, 9.219], [10.26, 10.154, 12.404], [8.793, 9.941, 13.032], [4.187, 0.811, 6.019], [7.568, 8.087, 6.121], [6.368, 3.982, 8.198], [7.666, 4.291, 5.922], [8.369, 5.761, 11.28], [9.73, 7.758, 7.602], [4.19, 9.663, 11.313], [4.166, 2.169, 8.214], [9.543, 7.802, 15.896], [9.373, 4.705, 7.856], [9.974, 3.319, 10.283], [6.176, 6.095, 14.565], [4.72, 5.394, 14.407], [4.89, 8.663, 6.474], [1.712, 4.47, 15.832], [7.729, 5.663, 14.413], [7.568, 7.144, 10.893], [6.989, 10.309, 10.905], [4.153, 10.027, 12.9], [3.679, 10.112, 8.313], [10.27, 10.38, 7.33], [7.476, 0.156, 9.419], [9.988, 9.17, 8.344], [6.169, 7.696, 6.93], [6.127, 0.39, 8.495], [6.155, 7.427, 10.078], [3.764, 3.998, 11.746], [9.416, 6.224, 5.573], [9.2, 7.764, 6.067], [7.547, 4.616, 10.43], [2.322, 4.732, 11.45], [4.563, 4.86, 12.895], [10.013, 5.801, 11.158], [1.392, 8.595, 10.471], [8.571, 9.499, 9.021], [10.389, 3.931, 8.869], [5.138, 8.414, 10.88], [8.311, 1.559, 9.5], [4.896, 3.711, 10.558], [1.765, 7.05, 10.585], [1.233, 7.616, 18.987], [9.216, 4.729, 6.226], [3.746, 9.859, 6.693], [6.428, 7.874, 8.554], [5.076, 3.48, 6.064], [2.205, 9.547, 6.152], [0.645, 10.102, 5.996], [0.906, 2.618, 6.327], [0.977, 9.071, 8.964], [0.717, 1.18, 5.525], [5.412, 6.01, 9.856], [3.995, 2.358, 6.593], [5.842, 6.102, 6.632], [2.51, 2.918, 6.201], [4.596, 0.791, 8.976], [4.49, 0.617, 10.574], [0.59, 2.769, 7.947], [10.373, 3.712, 5.65], [2.679, 9.396, 10.908], [10.183, 8.895, 5.301], [8.099, 5.344, 12.845], [8.758, 6.779, 14.928], [8.881, 1.599, 14.753], [10.002, 3.767, 21.587], [8.178, 2.417, 19.531], [8.174, 3.758, 18.011], [4.74, 5.1, 19.702], [1.253, -0.368, 21.88], [6.502, 7.541, 22.977], [2.998, 2.294, 22.979], [6.502, 9.015, 21.588], [4.748, 2.472, 19.392], [9.937, 1.14, 19.272], [6.501, 1.042, 21.394], [1.346, -0.055, 19.844], [8.264, -0.12, 19.77], [4.75, 0.998, 23.352], [1.252, 1.003, 23.352], [4.627, 7.641, 19.389], [6.457, 1.294, 19.29], [10.001, 2.296, 22.98], [3.003, 9.017, 21.594], [10.013, 6.267, 19.217], [6.498, 2.293, 22.979], [4.989, 9.702, 15.959], [1.252, 6.251, 23.353], [10.005, 7.545, 22.981], [2.25, 6.433, 16.072], [3.002, 1.045, 21.394], [6.674, -0.133, 17.88], [4.751, -0.369, 21.879], [4.749, 4.879, 21.873], [8.264, 8.971, 18.189], [6.505, 6.291, 21.39], [10.151, -0.494, 18.038], [8.247, 0.998, 23.35], [4.828, 9.094, 17.853], [10.013, 4.774, 17.756], [3.007, 1.324, 19.212], [8.252, 6.248, 23.346], [1.251, 4.884, 21.876], [6.481, 6.512, 19.266], [1.248, 3.445, 23.406], [3.792, 1.506, 14.885], [1.169, 2.335, 19.146], [8.62, 9.152, 16.046], [4.75, 3.439, 23.4], [0.873, 3.276, 17.368], [9.464, 7.32, 17.469], [10.008, 1.047, 21.396], [3.002, 7.543, 22.979], [9.614, 2.259, 17.51], [4.52, 4.197, 15.536], [8.296, 7.576, 19.638], [2.781, -0.092, 17.712], [8.25, 3.44, 23.402], [6.496, 2.524, 17.49], [10.004, 9.017, 21.592], [8.27, 5.064, 19.669], [6.241, 1.221, 13.557], [6.501, 3.764, 21.587], [2.967, 6.489, 19.323], [1.321, 1.862, 15.868], [4.753, 6.246, 23.346], [3.0, 6.294, 21.392], [10.012, 6.297, 21.393], [6.513, 7.886, 17.776], [8.25, 4.879, 21.875], [3.102, 8.011, 17.075], [2.998, 3.767, 21.591], [8.251, -0.371, 21.879], [4.754, 8.688, 23.404], [8.25, 8.689, 23.405], [1.254, 8.693, 23.409], [4.797, 3.961, 17.935], [7.989, 4.211, 15.091], [3.412, 2.568, 12.376], [3.557, 6.527, 14.657], [6.535, 5.09, 17.79], [0.67, 7.757, 15.586], [2.859, 9.901, 15.189], [2.978, 2.989, 15.552], [0.227, 1.661, 14.409], [4.706, -0.075, 19.587], [1.272, 5.222, 19.761], [8.211, 2.32, 12.05], [1.356, 9.323, 18.347], [7.028, 0.597, 15.679], [3.103, 2.765, 17.504], [4.464, 1.366, 13.166], [3.265, 5.465, 17.641], [10.568, 3.205, 13.452], [0.24, 8.849, 11.587], [8.783, 3.191, 13.73], [7.499, 0.567, 12.437]]}, "notes_on_the_results": {"known_limit": "Where our DFT code holds a lanthanide's 4f shell in the core, it uses pslibrary's PAW files with an added f projector. That projector was set by agreement with VASP, so a repeat in VASP isn't wholly independent. "}, "run_times": ["melt and quench of 2 cells with the learned potential PET-MAD, 64 runs (164 atoms): 2,189 to 5,315 s each on 4 vCPUs (AMD EPYC, Intel Xeon).", "r²SCAN relaxation in our DFT code, 127 runs (164 atoms): 112 to 1,288 s each on 16 vCPUs (AMD EPYC, Intel Xeon).", "HSE06 single point in our DFT code, 4 runs (164 atoms): 423 to 804 s each on 16 vCPUs (AMD EPYC, Intel Xeon).", "r²SCAN relaxation in our DFT code (164 atoms): 599 s on 16 vCPUs (AMD EPYC)."]}